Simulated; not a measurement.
{"formula": "Cs3Sb", "space_group": "Fm-3m", "property": "Bader charges", "method": {"name": "r²SCAN+rVV10, with Bader's analysis of the density", "program": "our DFT code", "known_error": "In our tests on over 100 crystals, our DFT code's and VASP's mean charges of an element differed by 0.01 e in the median, and by about 0.3 e at most, in perchlorates, where our DFT code's match a calculation with all the electrons."}, "notes": ["Sites are numbered by element in the order of the structure's list, and are given only where an element's atoms differ by 0.05 e or more.", "A Bader charge is not an oxidation state: in a salt it's usually smaller, and in an alloy it also counts how the atoms share the space.", "Our own script averages the atoms' charges, and gives any maximum of the density on a bond between two like atoms of a non-metal or metalloid to those atoms.", "The values leave out spin–orbit coupling.", "The remaining notes are on the crystal's structure and ground state.", "The gap in r²SCAN+rVV10 is typically 20 to 30% too narrow, by our tests.", "With spin–orbit coupling a gap in r²SCAN+rVV10 is usually too narrow, so it needn't be nearer the real one than the gap without."], "structure": {"cell": {"a": 9.084}, "sites": [["Cs", "4a", 0, 0, 0], ["Cs", "8c", 0.25, 0.25, 0.25], ["Sb", "4b", 0.5, 0.5, 0.5]], "relaxed_in": "r²SCAN+rVV10", "starting_structure": "a calculated one from the Materials Project"}, "values": {"mean_charges_e": {"Cs": 0.63, "Sb": -1.9}, "charges_of_unlike_sites_e": {"Cs1": 0.67, "Cs2": 0.61}, "mean_basin_volumes_Å3": {"Cs": 40.1, "Sb": 67.2}}, "ground_state": {"method": "r²SCAN+rVV10", "program": "our DFT code", "energy_above_hull_meV_per_atom": 5, "magnetic_order": "none"}, "notes_on_the_results": {"notes": ["The remaining notes are on the crystal's structure and ground state.", "The crystal lies 5 meV per atom above another structure of this formula, one from our own calculations in space group Pmmn."]}, "run_times": {"this_property": ["Our DFT code, r²SCAN+rVV10 single point with Bader charges (4 atoms, 6×6×6 k-mesh): 7 s on 4 vCPUs (AMD EPYC)."]}}